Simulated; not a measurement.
{"fragment": "SiF2", "formula": "SiF2", "face": "Mo₅Si₃(110)", "about": "Part of a network of reactions for the thermal atomic layer deposition of Mo5Si3 on itself. The slab was cut from the crystal at rev-vdW-DF2's lattice (a = 9.661, c = 4.905 Å), and is 6.8 Å thick, with its lowest 39% of atoms held and Si outermost. In rev-vdW-DF2 it had the lowest surface energy of 18 endings of 3 low-index faces that aren't polar, each in its smallest cell, at chemical potentials midway between those of the film's equilibria with its two neighbouring solids. In rev-vdW-DF2's tests of this slab with Cl, CO and an adatom, a finer k-mesh than the energies' moved an energy of adsorption by up to 0.01 eV (0.7%), a wider cell (where the site was the same) by 0.010 eV (0.5%), and more held layers by 0.11 eV (5.8%), where the percentages are of those energies' mean size.", "method": "Plane-wave PAW DFT. rev-vdW-DF2 made the structures and vibrations, from starts that learned potentials proposed, and r²SCAN+rVV10, optB88-vdW and RPBE are single points on those structures. optB88-vdW is close kin to rev-vdW-DF2, so their agreement shows little, and RPBE has no dispersion, so it binds large fragments too weakly. A star marks what is adsorbed. Each fragment is alone in its cell on a clean face, where a film that grows is crowded and rough. Energies are electronic, with no zero-point energy unless they say so. The slab is Mo30Si24, with its lowest 21 atoms held, in a cell of 1.01 nm² by 22.5 Å, with a dipole correction. Its k-mesh is 2×2 shifted for structures and 3×3 for energies, which are extrapolated from a Gaussian smearing of 0.2 eV. Each energy had a search for lower electronic states. rev-vdW-DF2's also tested for a magnet, and the other methods have spin only where it found one. Free molecules and solids were relaxed in rev-vdW-DF2 too, in cells and meshes of their own, and each method has one cutoff for them and the slab. Atoms count as bonded within 1.22 times the sum of their covalent radii plus 0.1 Å, and hollows of different stacking aren't told apart. Wavenumbers are with the slab held still, so by the reduced mass the stretch of a bond to one of its atoms is too low, by up to about half where that atom is much the lighter.", "search": "The learned potential PET-MAD relaxed 112 starts, which were made by docking it at random sites. It then tried 64 changes to the lowest. Another learned potential relaxed 144 more starts. DFT relaxed 3 of the proposed structures.", "known_errors": ["Against 9 binding energies of H, O and small molecules on Ru, Rh and Ir, derived from measurements, the mean absolute error was 0.33 eV (29% of the mean size) in rev-vdW-DF2, 0.49 (43%) in r²SCAN+rVV10, 0.33 (29%) in optB88-vdW and 0.29 (25%) in RPBE. In rev-vdW-DF2, all of them were too strong. RPBE's error is mostly that of NH₃ and two alkanes, which it binds too weakly or not at all. In rev-vdW-DF2, 7 differences between them of over 0.2 eV (0.61 on average) were 25% off, and 100% had the right sign. So rev-vdW-DF2 missed our pass mark (0.2 eV and 25%, with differences under 50% off and 85% right in sign). Trends between faces are barely tested. No measured case had a halogen, a precursor or a large ligand, or was on Mo or a compound.", "A random 75 early fragments were searched again, about three times as hard and from another seed. In rev-vdW-DF2 that found a state over 0.1 eV lower (3% of a mean formation energy) in 6 of them, by at most 0.8 eV. The larger ones among them had had about 50 to 65 starts on PET-MAD, where later ones have 112."], "first_starts_that_became_something_else_on_PET-MAD": {"SiF* + F*": 1, "2 F* + Si*": 1}, "adsorption_energy_eV": {"reaction": "SiF2(g) → SiF2*", "rev-vdW-DF2": -2.22, "r²SCAN+rVV10": -2.6, "optB88-vdW": -2.2, "RPBE": -1.75, "range": "0.85 eV, 39% of their mean size (0.40 eV without RPBE)", "signs": "agree"}, "formation_energy_eV": {"reaction": "2 HF(g) + SiH4(g) → SiF2* + 3 H2(g)", "rev-vdW-DF2": -3.32, "r²SCAN+rVV10": -3.46, "optB88-vdW": -3.4, "RPBE": -2.64, "range": "0.82 eV, 26% of their mean size (0.14 eV without RPBE)", "signs": "agree"}, "desorption": {"about": "Whole, by detailed balance with an ideal gas, assuming that every collision sticks with no barrier, on 15 sites a nm². It may react sooner. The adsorbate's atoms vibrate harmonically on a rigid slab, with imaginary modes and those under 50 cm⁻¹ raised to that, which understates the entropy of what is loosely bound.", "°C": [200, 300, 400], "rev-vdW-DF2_zero_point_change_on_adsorbing_eV": 0.05, "free_energy_of_adsorption_at_10_Pa_eV": {"rev-vdW-DF2": [-0.94, -0.68, -0.44], "r²SCAN+rVV10": [-1.32, -1.06, -0.82], "optB88-vdW": [-0.92, -0.67, -0.42], "RPBE": [-0.47, -0.21, 0.03]}, "log10_rate_constant_per_s": {"rev-vdW-DF2": [-6.0, -2.1, 0.7], "r²SCAN+rVV10": [-10.0, -5.4, -2.2], "optB88-vdW": [-5.8, -1.9, 0.8], "RPBE": [-1.0, 2.1, 4.2], "range": [9.0, 7.5, 6.4], "range_without_RPBE": [4.2, 3.5, 3.0]}}, "in_rev-vdW-DF2": {"bonded": "Si to 2 Mo", "bonds_to_the_slab_Å": {"Si2–Mo(s)": [2.51, 2.51]}, "own_bonds_Å": {"F1–Si2": 1.62, "Si2–F3": 1.62}, "bader_charge_e": -0.18, "bader_charges_e": {"F1": -0.86, "Si2": 1.54, "F3": -0.86}, "work_function_eV": {"clean": 4.92, "with_it": 5.42}, "d_band_centre_of_the_bonded_atoms_when_clean_eV": -0.32, "largest_move_of_a_slab_atom_Å": 0.15, "wavenumbers_cm-1": "43 95 102 169 195 224 363 799 828", "poses_and_their_eV_above_it_on_the_structures_mesh": [["Si to 2 Mo", 0.0], ["Si to 1 Mo and 1 Si", 0.46]], "structure_Å": "F1 0.00 0.00 2.22; Si2 0.92 -0.86 1.20; F3 1.83 -1.71 2.22; Mo(s) 1.88 0.18 -0.88; Mo(s) -0.04 -1.89 -0.88"}, "run_times": ["a search for a fragment's poses with the learned potential PET-MAD (57 atoms): 368 s on 16 vCPUs (Intel Xeon).", "relaxations with a learned potential, and not DFT (57 atoms): 23 s on one shared H100.", "rev-vdW-DF2 relaxation of a slab, 4 runs (54 to 57 atoms): 20 to 98 s each on 16 vCPUs (AMD EPYC, Intel Xeon).", "rev-vdW-DF2 single point on a slab, with a search for lower electronic states, 3 runs (54 to 57 atoms): 14 to 205 s each on 16 vCPUs (AMD EPYC, Intel Xeon).", "r²SCAN+rVV10 single point on a slab, with a search for lower electronic states, 2 runs (54 to 57 atoms): 92 to 105 s each on 16 vCPUs (AMD EPYC, Intel Xeon).", "optB88-vdW single point on a slab, with a search for lower electronic states, 2 runs (54 to 57 atoms): 19 to 32 s each on 16 vCPUs (AMD EPYC).", "RPBE single point on a slab, with a search for lower electronic states, 2 runs (54 to 57 atoms): 16 to 29 s each on 16 vCPUs (AMD EPYC).", "rev-vdW-DF2 force constants of an adsorbate by finite differences in the DFT code (57 atoms): 127 s on 16 vCPUs (AMD EPYC)."]}